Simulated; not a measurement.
{"formula": "EuRuB4", "space_group": "Pbam", "property": "Bader charges", "method": {"name": "r²SCAN, with Bader's analysis of the density", "program": "our DFT code", "known_error": "In our tests on over 100 crystals, our DFT code's and VASP's mean charges of an element differed by 0.01 e in the median, and by about 0.3 e at most, in perchlorates, where our DFT code's match a calculation with all the electrons."}, "notes": ["A Bader charge is not an oxidation state: in a salt it's usually smaller, and in an alloy it also counts how the atoms share the space.", "Our own script averages the atoms' charges, and gives any maximum of the density on a bond between two like atoms of a non-metal or metalloid to those atoms.", "Electrons between the atoms, as in an electride, count as an atom's unless the density has a maximum there.", "The remaining notes are on the crystal's structure and ground state.", "r²SCAN puts Eu's filled 4f levels too high, which narrows the gap of a compound of divalent Eu or closes it, and its volume can be 5% too small. It also binds trivalent Eu too weakly, by about 0.6 eV for each Eu atom beyond its usual error, in our test against measurement.", "r²SCAN can choose the wrong magnetic order in a metal."], "caution": "The crystal's structure or ground state is in some doubt; see the notes after the results.", "values": {"mean_charges_e": {"Eu": 1.46, "Ru": 0.13, "B": -0.4}, "mean_basin_volumes_Å3": {"Eu": 14.8, "Ru": 13.9, "B": 8.5}}, "structure": {"cell": {"a": 6.016, "b": 11.653, "c": 3.578}, "sites": [["Eu", "4g", 0.1272, 0.1504, 0], ["Ru", "4g", 0.1356, 0.4108, 0], ["B", "4h", 0.0247, 0.6899, 0.5], ["B", "4h", 0.1115, 0.5461, 0.5], ["B", "4h", 0.1387, 0.9688, 0.5], ["B", "4h", 0.2165, 0.8159, 0.5]], "relaxed_in": "r²SCAN", "starting_structure": "a calculated one from the Materials Project"}, "ground_state": {"method": "r²SCAN", "program": "our DFT code", "energy_above_hull_meV_per_atom": 33, "magnetic_order": "ferromagnetic"}, "notes_on_the_results": {"notes": ["The remaining notes are on the crystal's structure and ground state.", "Its Eu has a moment of about 6 μB, which marks it as trivalent, or nearly so. The real trivalent ion has no moment in its ground state, since its orbital moment, which is left out here, cancels its spin. r²SCAN also puts its one empty majority-spin 4f level at or just above the Fermi level, which closes any real gap or makes it far too narrow."]}, "run_times": {"this_property": ["Our DFT code, r²SCAN single point with Bader charges (24 atoms, 384 k-points, spin-polarised): 86 s on 16 vCPUs (AMD EPYC)."]}}